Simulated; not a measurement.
{"formula": "FrLu3F10", "space_group": "P3m1", "property": "band gap", "method": {"name": "HSE06, without phonons or spin–orbit coupling, but for the values that name the coupling", "program": "dft"}, "notes": ["The change that spin–orbit coupling makes to the gap is from HSE06 made self-consistent with it.", "The remaining notes are on the crystal's structure and ground state.", "Nearly all the compounds of Fr from which the hull is built are copies of like elements' compounds, so a missing competing phase is likelier than usual.", "r²SCAN puts Lu's filled 4f levels above fluorine's 2p band, so a fluoride's gap can be too narrow in r²SCAN. In our tests two Lu fluorides' gaps lay 1.2 to 1.3 eV under those with Y in place of Lu, against 0.2 to 0.3 in HSE06."], "structure": {"cell": {"a": 7.965, "c": 4.287}, "sites": [["Fr", "1a", 0, 0, 0], ["Lu", "3d", 0.49, 0.51, 0.4514], ["F", "1b", "1/3", "2/3", 0.312], ["F", "3d", 0.1696, 0.8304, 0.5191], ["F", "3d", 0.4981, 0.5019, 0.9505], ["F", "3d", 0.7853, 0.2147, 0.4356]], "relaxed_in": "r²SCAN", "starting_structure": "a guess, made by putting other elements into another crystal's structure, with its cell estimated from like compounds, by learned potentials and a fit to DFT's volumes"}, "values": {"band_gap_eV": 8.9, "gap_type": "direct", "valence_top_at": "Γ", "conduction_bottom_at": "Γ", "least_direct_gap_eV": 8.9, "band_gap_with_spin_orbit_eV": 8.63, "gap_type_with_spin_orbit": "indirect", "least_direct_gap_with_spin_orbit_eV": 8.73}, "ground_state": {"method": "r²SCAN", "program": "dft", "energy_above_hull_meV_per_atom": 0, "band_gap_eV": 6.76, "band_gap_with_spin_orbit_eV": 6.18, "magnetic_order": "none"}, "notes_on_the_results": {"on_the_method": {"known_error": "In our tests on 19 halides to which it gave over 6 eV, HSE06 was 2 eV narrower than the measured gap on average."}}, "run_times": {"this_property": ["HSE06 single point with band energies (14 atoms, 36 k-points, bands at 3 k-points): 29 s on 32 vCPUs (Intel Xeon).", "HSE06 single point with band energies (14 atoms, 18 k-points, bands at 1 k-point): 12 s on 16 vCPUs (Intel Xeon).", "HSE06+SOC single point with band energies (14 atoms, 18 k-points, bands at 1 k-point): 4.3 min on 32 vCPUs (Intel Xeon).", "Together these used 2.6 vCPU-hours."]}}